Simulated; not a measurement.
{"material": "amorphous GeO₂", "defect": "Ni in place of Ge", "method": "These results are calculated by density functional theory, in the hybrid HSE06 unless a key names another functional. The film is modelled by 6 periodic cells, with no surface, which were chosen from 11 for a low energy and a wide gap. First the learned potential PET-MAD-S 1.6 quenched them from the melt at about 60 K/ps, with springs to keep hot anions from pairing. r²SCAN then aged each by keeping whichever of over 100 local disturbances lowered it, and r²SCAN+rVV10 relaxed it to zero stress. Plain r²SCAN then relaxed its atoms once more. Each site is a random Ge atom of a cell. The film only relaxes about the defect, and isn't melted or annealed with it, so an impurity that was there during growth may be bonded otherwise. Our plane-wave PAW DFT code relaxed each charge at fixed volume and spin, first in r²SCAN (500 eV) from distorted starts and from the neighbouring charges' structures, and then in HSE06 (450 eV) from the best of those, at the k-point (¼, ¼, ¼), with Γ too for the band edges. Spin–orbit coupling and zero-point motion are left out. Charged cells have Kumagai and Oba's correction, and vertical levels that of Gake et al., both in our own code, with the film's dielectric constants from perturbation theory in r²SCAN, at Γ in one to three of its cells.", "known_error": "In our tests, mostly on vacancies, H and main-group guests in oxides and nitrides, a site's thermodynamic level in HSE06 moved by 0.05 eV in VASP at the same structures (root mean square), by 0.2 in a cell four times as large, and by 0.2 with 60% more starts, which moved a mean of six sites by 0.1. Most hardly moved, and a few by 1 eV or more. Those starts moved HSE06's vertical levels by 0.4 eV, and formation energies in both HSE06 and r²SCAN by 0.2, apart from two sites in Si₃N₄. Where we compared them, HSE06's gaps of such cells lay from about 1.5 eV under measured ones (SiO₂ and AlN) to about 1 over (Nb₂O₅), so whether a level near an edge is in a real film's gap isn't settled.", "check_against_measurements": "In HSE06, eleven vertical levels in amorphous oxides were 0.9 eV from measured absorption, photoemission and detrapping energies (root mean square), which misses our bar of 0.6, though an absorption also has the attraction that these leave out. The error in a change was 1.2 eV, against 2.1 for predicting none. HSE06's thermodynamic levels in two silicate glasses failed against redox potentials in melts: under 80% of pairs were in order, and changes were worse than predicting none. A melt compensates each charge and these cells don't, and the errors follow the defect's charge, by about 1 eV for each unit.", "definitions": "A level is the Fermi level at which two relaxed charges are equal in energy, whatever barrier lies between them. A vertical level keeps the atoms of its first charge, and has no attraction between electron and hole. Each method's edges are its own highest filled and lowest empty levels of the same cell with nothing added. They can be tail states, and they and the film's own traps can lie on the miscoordinated atoms that a fast quench leaves. U is the level at which a charge gains an electron less that at which it loses one. It is given only at sites where every carrier is on or beside the defect, and the spin on the Ni changes in both steps with no bond between anions made or broken, so its mean needn't be the difference of the mean levels. A carrier counts as spread if under about half of it lies in a sphere of 15 atoms' volume. So small a cell can't hold a shallow, hydrogen-like state. A state with no unpaired electron is spin-restricted. Each method has its own state of each charge, which is the lowest that it found, except that one with a spread carrier has to be 0.7 eV lower to count, and one with a carrier trapped elsewhere 0.5 eV. Charges that weren't tried can be lower, as the film itself can trap further carriers. A bond is any contact within 0.45 Å of the covalent radii's sum that no third atom bridges at over 80°. Formation energies have the Fermi level at the method's own valence edge, and exchange atoms with fcc Ni and Ge. They leave out what the glass itself gained, where undoing the defect shows a gain. If the Ni held all the change, its formal valence would be the charge plus 4. An atom's spin or share is that in its Voronoi cell.", "charges_tried": ["+1", "0", "−1", "−2"], "charges_left_out_as_too_large_for_the_cell": ["−3"], "site": "4 of 6", "place_angstrom": [2.55, 2.88, 2.69], "bonds_of_the_Ge_that_was_there_in_r2scan": "O at 1.73, O at 1.74, O at 1.75, O at 1.75 Å", "the_host_cells_atoms_by_number_of_bonds_in_r2scan": {"Ge": {"4": 35, "5": 1}, "O": {"2": 71, "3": 1}}, "structure_before_relaxing_made_from_the_r2scan_host": {"lattice_angstrom": [[11.869, 0.055, -0.05], [0.055, 12.059, -0.165], [-0.05, -0.165, 12.231]], "positions_angstrom": {"Ge1": [0.16, 8.13, 9.55], "Ge2": [2.22, 9.86, 6.77], "Ge3": [2.23, 8.12, 4.3], "Ge4": [9.19, 2.96, 6.04], "Ge5": [11.21, 7.44, 3.66], "Ge6": [11.16, 3.97, 8.07], "Ge7": [5.9, 1.23, 11.0], "Ge8": [8.82, 8.25, 9.52], "Ge9": [4.68, 5.85, 8.45], "Ge10": [6.89, 10.37, 10.67], "Ge11": [6.5, 4.24, 6.69], "Ge12": [1.86, 4.73, -0.04], "Ge13": [11.54, 9.73, 1.49], "Ge14": [11.7, 7.22, 0.14], "Ge15": [7.9, 3.45, 0.23], "Ge16": [6.11, 8.48, 0.77], "Ge17": [5.13, 2.55, 4.39], "Ge18": [2.1, 11.96, 1.6], "Ge19": [2.7, 9.53, 9.87], "Ge20": [6.92, 7.27, 6.94], "Ge21": [1.34, 5.29, 4.46], "Ge22": [8.05, 2.07, 3.3], "Ge23": [4.08, 11.91, 5.46], "Ge24": [1.48, 6.04, 7.77], "Ge25": [4.33, 10.14, 2.8], "Ge26": [8.66, 8.74, 4.87], "Ge27": [9.0, 0.45, 7.82], "Ge28": [9.6, 11.22, 3.54], "Ge29": [2.97, 0.39, 11.22], "Ge30": [4.07, 6.73, 11.26], "Ge31": [6.05, 11.85, 8.08], "Ge32": [10.84, 10.35, 6.32], "Ge33": [8.56, 6.64, -0.04], "Ge34": [0.94, 2.29, 9.94], "Ge35": [9.85, 2.2, 10.27], "O36": [4.37, 1.22, 11.84], "O37": [3.28, 5.21, 11.53], "O38": [9.49, 7.68, 3.72], "O39": [2.87, 8.48, 5.87], "O40": [5.21, 7.05, 7.27], "O41": [9.08, 0.69, 3.06], "O42": [11.48, 9.03, -0.09], "O43": [8.48, 9.67, 10.5], "O44": [2.34, 1.27, 9.86], "O45": [1.59, 5.37, 6.18], "O46": [4.82, 11.51, 6.96], "O47": [8.25, 10.3, 4.19], "O48": [10.06, 11.11, 7.69], "O49": [2.01, 1.22, 2.9], "O50": [0.86, 10.82, 2.06], "O51": [10.17, 6.46, 0.57], "O52": [7.54, 5.65, 6.63], "O53": [7.71, 5.16, 0.26], "O54": [5.86, 9.32, 11.59], "O55": [7.14, 8.13, 5.43], "O56": [6.97, 11.96, 11.39], "O57": [2.97, 5.57, 8.55], "O58": [11.41, 1.43, 10.43], "O59": [11.81, 8.03, 2.08], "O60": [10.42, 8.44, 8.9], "O61": [5.25, 6.39, 10.01], "O62": [7.65, 2.96, 6.9], "O63": [6.16, 10.44, 9.09], "O64": [4.88, 11.04, 4.17], "O65": [0.99, 5.97, 0.82], "O66": [6.55, 1.58, 4.04], "O67": [5.6, 1.16, 9.27], "O68": [3.53, 10.83, 10.68], "O69": [0.2, 6.82, 10.7], "O70": [10.42, 4.11, 6.49], "O71": [7.63, 2.86, 1.83], "O72": [0.49, 8.37, 4.62], "O73": [2.22, 3.44, 1.09], "O74": [8.57, 6.8, 10.47], "O75": [0.52, 10.03, 7.06], "O76": [4.27, 3.02, 2.95], "O77": [3.05, 8.03, 10.7], "O78": [5.58, 4.02, 5.22], "O79": [4.06, 1.57, 5.38], "O80": [1.22, 7.71, 8.17], "O81": [4.9, 7.24, 0.55], "O82": [5.77, 9.34, 2.24], "O83": [9.91, 8.88, 6.08], "O84": [9.36, 2.65, 11.87], "O85": [0.59, 2.75, 8.27], "O86": [3.69, 11.22, 1.59], "O87": [1.74, 0.5, 0.17], "O88": [1.66, 3.67, 3.96], "O89": [2.48, 11.26, 5.71], "O90": [5.43, 4.32, 8.06], "O91": [10.85, 11.23, 4.78], "O92": [9.81, 1.43, 6.62], "O93": [7.74, 8.15, 8.17], "O94": [8.78, 1.07, 9.45], "O95": [2.99, 9.04, 3.05], "O96": [2.46, 6.46, 3.79], "O97": [8.94, 3.17, 4.34], "O98": [7.73, 7.87, 0.89], "O99": [10.05, 10.32, 2.1], "O100": [0.96, 9.63, 10.01], "O101": [9.92, 3.64, 9.26], "O102": [11.85, 5.51, 8.38], "O103": [7.47, 12.08, 7.09], "O104": [0.98, 3.76, 10.89], "O105": [3.17, 9.77, 8.22], "O106": [11.57, 5.76, 3.92], "O107": [6.6, 2.77, 11.36], "Ni108": [2.55, 2.88, 2.69]}}, "gap_in_hse06_ev": 5.14, "gap_in_r2scan_ev": 3.87, "levels": [{"charges": "+1/0", "above_valence_edge_in_hse06_ev": 2.07, "below_conduction_edge_in_hse06_ev": 3.07, "above_valence_edge_in_r2scan_ev": 0.3}, {"charges": "0/−1", "above_valence_edge_in_hse06_ev": 1.63, "below_conduction_edge_in_hse06_ev": 3.51, "above_valence_edge_in_r2scan_ev": 1.34, "notes_on_hse06": ["Here the spin changes on the atoms beside the Ni, and hardly on the Ni itself."]}, {"charges": "−1/−2", "above_valence_edge_in_hse06_ev": 4.27, "below_conduction_edge_in_hse06_ev": 0.87, "above_valence_edge_in_r2scan_ev": 3.65}, {"charges": "+1/−1", "above_valence_edge_in_hse06_ev": 1.85, "below_conduction_edge_in_hse06_ev": 3.29, "above_valence_edge_in_r2scan_ev": 0.82}], "vertical_levels": [{"from_charge": "+1", "to_charge": "0", "above_valence_edge_in_hse06_ev": 4.39, "below_conduction_edge_in_hse06_ev": 0.75}, {"from_charge": "0", "to_charge": "−1", "above_valence_edge_in_hse06_ev": 2.97, "below_conduction_edge_in_hse06_ev": 2.17}, {"from_charge": "−1", "to_charge": "0", "above_valence_edge_in_hse06_ev": 0.77, "below_conduction_edge_in_hse06_ev": 4.37}, {"from_charge": "−1", "to_charge": "−2", "above_valence_edge_in_hse06_ev": 5.59, "below_conduction_edge_in_hse06_ev": -0.45, "notes_on_hse06": ["Here it lies within the conduction band."]}, {"from_charge": "−2", "to_charge": "−1", "above_valence_edge_in_hse06_ev": 2.35, "below_conduction_edge_in_hse06_ev": 2.79}], "states_in_hse06": [{"charge": "+1", "unpaired_electrons": 3, "carriers": "on or beside the defect", "lowest_of_the_charges_tried_at_fermi_levels": "below 1.85 eV", "formation_energy_in_r2scan_ev": 4.58, "correction_included_in_hse06_ev": 0.26, "bonds_of_the_added_Ni": "O at 1.81, O at 1.98, O at 2.02, O at 2.14 Å", "new_bonds_between_anions": ["O73–O76 at 1.30 Å"], "atoms_with_most_spin": [{"atom": "Ni108", "spin": 1.76}, {"atom": "O76", "spin": 0.64, "from_the_added_atom_angstrom": 2.0, "bonds": "O at 1.30, Ni at 1.98 Å"}, {"atom": "O73", "spin": 0.4, "from_the_added_atom_angstrom": 2.6, "bonds": "O at 1.30, Ge at 1.92 Å"}, {"atom": "O88", "spin": 0.12, "from_the_added_atom_angstrom": 1.8, "bonds": "Ge at 1.69, Ni at 1.81 Å"}], "other_minima": [{"uncorrected_energy_over_this_in_hse06_ev": 1.53, "unpaired_electrons": 5}, {"uncorrected_energy_over_this_in_hse06_ev": 1.6, "unpaired_electrons": 5}, {"uncorrected_energy_over_this_in_hse06_ev": 1.73, "unpaired_electrons": 3}, {"uncorrected_energy_over_this_in_hse06_ev": 1.83, "unpaired_electrons": 3}], "unpaired_electrons_tried_in_either_method": [1, 3, 5], "starts": {"HSE06": 7, "r²SCAN": 23}, "largest_force_ev_per_angstrom": 0.044, "relaxed_positions_of_atoms_that_moved_over_0.15_angstrom": {"Ge3": [2.36, 7.88, 4.28], "Ge4": [9.18, 3.02, 6.25], "Ge6": [11.1, 4.02, 8.31], "Ge8": [8.75, 8.07, 9.38], "Ge9": [4.6, 5.95, 8.35], "Ge10": [6.79, 10.34, 10.34], "Ge11": [6.49, 4.1, 6.98], "Ge12": [1.86, 4.93, -0.06], "Ge13": [11.24, 9.7, 1.2], "Ge14": [11.56, 7.14, 0.16], "Ge15": [7.89, 3.39, 0.44], "Ge16": [6.24, 8.5, 0.58], "Ge17": [5.43, 1.69, 5.44], "Ge18": [2.15, 11.56, 1.52], "Ge19": [2.56, 9.64, 9.87], "Ge20": [6.88, 7.11, 6.71], "Ge21": [1.17, 5.2, 4.64], "Ge22": [8.03, 2.08, 3.52], "Ge23": [3.25, 11.86, 4.49], "Ge25": [4.39, 9.78, 2.61], "Ge27": [9.27, 0.48, 7.98], "Ge29": [3.04, 0.49, 11.34], "Ge30": [4.0, 6.94, 11.22], "Ge31": [6.21, 12.11, 7.93], "Ge33": [8.53, 6.5, -0.14], "Ge35": [9.91, 2.21, 10.54], "O36": [4.52, 1.22, 11.83], "O37": [3.25, 5.38, 11.48], "O38": [9.6, 7.79, 3.77], "O39": [2.98, 8.58, 5.76], "O40": [5.16, 6.97, 7.04], "O41": [9.22, 0.85, 3.24], "O42": [10.93, 8.87, -0.29], "O43": [8.35, 9.62, 10.08], "O44": [2.38, 1.41, 10.02], "O45": [0.9, 5.98, 6.18], "O46": [5.26, 12.52, 6.51], "O48": [10.5, 11.27, 7.75], "O49": [2.09, 0.29, 3.29], "O50": [0.89, 10.42, 1.42], "O51": [10.14, 6.15, 0.37], "O52": [7.38, 5.47, 6.36], "O53": [7.64, 5.1, 0.38], "O54": [5.88, 9.29, 11.38], "O55": [7.16, 8.06, 5.28], "O56": [7.0, 11.86, 11.17], "O57": [2.96, 5.42, 8.12], "O58": [11.48, 1.47, 10.72], "O59": [11.53, 8.03, 1.88], "O60": [10.42, 8.19, 8.92], "O61": [4.99, 6.77, 9.82], "O62": [7.71, 2.9, 7.21], "O63": [5.93, 10.63, 8.83], "O64": [4.52, 10.78, 4.05], "O66": [6.67, 1.31, 4.3], "O67": [5.8, 1.35, 9.21], "O68": [3.38, 10.93, 10.7], "O69": [0.38, 6.87, 10.85], "O70": [10.29, 4.24, 6.78], "O71": [7.51, 2.83, 2.05], "O72": [0.65, 8.34, 4.31], "O73": [2.08, 3.55, 1.25], "O74": [8.42, 6.68, 10.39], "O75": [0.52, 9.64, 6.84], "O76": [3.05, 3.52, 2.12], "O77": [2.93, 8.26, 10.89], "O78": [5.38, 3.38, 5.83], "O79": [3.84, 1.46, 4.66], "O80": [1.35, 7.71, 8.45], "O81": [5.0, 7.29, 0.44], "O82": [5.96, 9.31, 2.1], "O83": [9.73, 9.06, 6.21], "O84": [9.38, 2.57, 12.16], "O85": [0.47, 2.72, 8.43], "O86": [3.69, 10.8, 1.37], "O87": [1.99, 0.74, 0.48], "O88": [1.39, 3.53, 4.58], "O89": [2.39, 11.39, 5.89], "O90": [5.58, 4.5, 8.39], "O92": [9.93, 1.53, 6.73], "O93": [7.72, 7.86, 8.01], "O94": [8.97, 1.08, 9.59], "O95": [3.2, 8.55, 2.91], "O96": [2.53, 6.17, 4.05], "O97": [8.78, 3.25, 4.58], "O98": [7.85, 7.87, 0.71], "O99": [10.02, 10.59, 1.98], "O100": [0.82, 9.72, 10.04], "O101": [9.96, 3.69, 9.6], "O102": [11.94, 5.48, 8.66], "O103": [7.8, 11.94, 7.25], "O106": [11.59, 5.73, 3.69], "O107": [6.73, 2.7, 11.46], "Ni108": [2.39, 2.38, 3.6]}}, {"charge": "0", "unpaired_electrons": 4, "carriers": "on or beside the defect", "formation_energy_in_r2scan_ev": 4.88, "bonds_of_the_added_Ni": "O at 1.78, O at 1.80, O at 1.81, O at 1.89 Å", "atoms_with_most_spin": [{"atom": "Ni108", "spin": 2.15}, {"atom": "O73", "spin": 0.91, "from_the_added_atom_angstrom": 1.9, "bonds": "Ge at 1.84, Ni at 1.89 Å"}, {"atom": "O76", "spin": 0.34, "from_the_added_atom_angstrom": 1.8, "bonds": "Ge at 1.74, Ni at 1.78 Å"}, {"atom": "O49", "spin": 0.25, "from_the_added_atom_angstrom": 1.8, "bonds": "Ge at 1.72, Ni at 1.81 Å"}], "other_minima": [{"uncorrected_energy_over_this_in_hse06_ev": 0.43, "unpaired_electrons": 2}, {"uncorrected_energy_over_this_in_hse06_ev": 2.51, "unpaired_electrons": 4}], "unpaired_electrons_tried_in_either_method": [0, 2, 4], "starts": {"HSE06": 3, "r²SCAN": 24}, "largest_force_ev_per_angstrom": 0.03, "relaxed_positions_of_atoms_that_moved_over_0.15_angstrom": {"Ge1": [0.14, 8.11, 9.72], "Ge13": [11.38, 9.71, 1.29], "Ge14": [11.55, 7.12, 0.21], "O42": [11.07, 8.88, -0.2], "O45": [1.22, 5.81, 6.14], "O46": [4.94, 11.32, 6.86], "O49": [1.81, 1.03, 3.0], "O50": [0.88, 10.66, 1.56], "O51": [10.06, 6.29, 0.58], "O57": [2.97, 5.49, 8.36], "O59": [11.73, 8.03, 1.95], "O60": [10.43, 8.32, 8.99], "O65": [0.86, 5.86, 0.88], "O69": [0.27, 6.77, 10.84], "O73": [2.05, 3.57, 1.32], "O79": [4.17, 1.58, 5.5], "O80": [1.25, 7.72, 8.38], "O87": [1.83, 0.77, 0.21], "O88": [1.67, 3.67, 4.25], "O100": [0.92, 9.61, 10.19], "O102": [11.91, 5.46, 8.52], "O104": [1.02, 3.58, 10.96], "O106": [11.59, 5.78, 3.76], "Ni108": [2.47, 2.72, 2.96]}}, {"charge": "−1", "unpaired_electrons": 3, "carriers": "on or beside the defect", "lowest_of_the_charges_tried_at_fermi_levels": "above 1.85 eV and below 4.27 eV", "formation_energy_in_r2scan_ev": 6.22, "correction_included_in_hse06_ev": 0.3, "bonds_of_the_added_Ni": "O at 1.81, O at 1.82, O at 1.82, O at 1.85 Å", "atoms_with_most_spin": [{"atom": "Ni108", "spin": 2.18}, {"atom": "O76", "spin": 0.2, "from_the_added_atom_angstrom": 1.8, "bonds": "Ge at 1.71, Ni at 1.82 Å"}, {"atom": "O73", "spin": 0.18, "from_the_added_atom_angstrom": 1.8, "bonds": "Ge at 1.71, Ni at 1.81 Å"}, {"atom": "O49", "spin": 0.18, "from_the_added_atom_angstrom": 1.8, "bonds": "Ge at 1.70, Ni at 1.85 Å"}], "unpaired_electrons_tried_in_either_method": [1, 3], "starts": {"HSE06": 2, "r²SCAN": 14}, "largest_force_ev_per_angstrom": 0.017, "relaxed_positions_of_atoms_that_moved_over_0.15_angstrom": {"O42": [11.35, 8.94, -0.12], "O45": [1.62, 5.59, 6.15], "O49": [1.93, 1.08, 2.99], "O50": [0.89, 10.65, 1.96], "O79": [4.18, 1.6, 5.49]}}, {"charge": "−2", "unpaired_electrons": 2, "carriers": "on or beside the defect", "lowest_of_the_charges_tried_at_fermi_levels": "above 4.27 eV", "formation_energy_in_r2scan_ev": 9.87, "correction_included_in_hse06_ev": 1.08, "bonds_of_the_added_Ni": "O at 1.87, O at 1.87, O at 1.89 Å", "atoms_with_most_spin": [{"atom": "Ni108", "spin": 1.76}], "unpaired_electrons_tried_in_either_method": [0, 2], "starts": {"HSE06": 1, "r²SCAN": 12}, "largest_force_ev_per_angstrom": 0.01, "relaxed_positions_of_atoms_that_moved_over_0.15_angstrom": {"Ge1": [-0.08, 8.14, 9.37], "Ge2": [2.16, 10.07, 6.81], "Ge3": [2.27, 7.98, 4.55], "Ge5": [11.29, 7.32, 3.59], "Ge6": [11.21, 3.85, 8.23], "Ge8": [8.65, 8.18, 9.32], "Ge9": [4.59, 5.96, 8.18], "Ge10": [6.78, 10.34, 10.56], "Ge13": [11.81, 9.82, 1.62], "Ge14": [11.73, 7.43, 0.1], "Ge16": [5.98, 8.4, 0.65], "Ge17": [5.29, 2.59, 4.39], "Ge18": [2.45, 11.83, 2.17], "Ge19": [2.27, 9.73, 9.96], "Ge20": [6.89, 7.28, 6.7], "Ge21": [1.33, 5.1, 4.48], "Ge23": [3.88, 12.06, 5.17], "Ge24": [1.33, 6.01, 7.68], "Ge25": [4.43, 9.86, 2.94], "Ge26": [8.69, 8.69, 4.63], "Ge27": [8.83, 0.37, 7.81], "Ge28": [9.64, 11.25, 3.39], "Ge29": [2.91, 0.48, 11.73], "Ge30": [3.79, 6.89, 11.01], "Ge31": [5.75, 11.86, 7.99], "Ge33": [8.59, 6.64, -0.2], "Ge34": [0.88, 2.3, 10.22], "Ge35": [9.85, 2.01, 10.34], "O36": [4.54, 0.93, 12.03], "O37": [2.98, 5.37, 11.04], "O38": [9.56, 7.52, 3.65], "O39": [2.81, 8.61, 6.08], "O40": [5.18, 7.01, 6.89], "O42": [11.97, 9.22, 0.0], "O43": [8.33, 9.57, 10.33], "O44": [2.37, 1.47, 10.41], "O45": [0.83, 5.54, 6.11], "O46": [4.57, 11.53, 6.82], "O47": [8.31, 10.22, 3.88], "O48": [9.85, 11.0, 7.6], "O49": [2.87, 0.67, 3.72], "O50": [1.03, 10.85, 2.44], "O51": [10.14, 6.79, 0.53], "O53": [7.9, 5.08, 0.06], "O54": [5.77, 9.44, 11.64], "O55": [7.16, 8.1, 5.19], "O56": [7.06, 11.93, 11.23], "O57": [2.96, 5.48, 7.95], "O58": [11.41, 1.3, 10.6], "O60": [10.22, 8.3, 8.6], "O61": [4.92, 6.78, 9.68], "O62": [7.75, 3.03, 7.01], "O63": [5.89, 10.48, 9.08], "O64": [4.87, 10.85, 4.29], "O65": [1.08, 6.24, 0.66], "O66": [6.78, 1.63, 4.2], "O68": [2.88, 10.88, 11.09], "O69": [-0.23, 6.99, 10.63], "O70": [10.5, 3.97, 6.65], "O71": [7.77, 3.05, 1.93], "O72": [0.51, 8.21, 4.66], "O73": [2.51, 3.77, 1.04], "O74": [8.47, 6.75, 10.3], "O76": [4.63, 2.98, 2.89], "O77": [2.69, 8.19, 10.68], "O78": [5.74, 4.08, 5.25], "O79": [4.42, 1.64, 5.57], "O81": [4.72, 7.25, 0.27], "O82": [5.78, 8.98, 2.28], "O83": [9.85, 8.88, 5.91], "O84": [9.29, 2.39, 11.93], "O85": [0.61, 2.6, 8.5], "O86": [3.77, 10.82, 1.63], "O87": [2.04, 0.82, 0.97], "O88": [1.74, 3.51, 4.17], "O89": [2.32, 11.39, 5.69], "O90": [5.55, 4.5, 8.1], "O92": [9.71, 1.32, 6.63], "O93": [7.49, 8.2, 8.04], "O95": [3.07, 8.8, 3.26], "O96": [2.6, 6.31, 4.22], "O97": [9.13, 3.15, 4.4], "O98": [7.59, 7.76, 0.67], "O99": [10.25, 10.46, 1.96], "O100": [0.54, 9.72, 9.81], "O101": [9.95, 3.49, 9.39], "O102": [11.96, 5.35, 8.62], "O103": [7.28, 12.08, 7.14], "O104": [0.7, 3.78, 11.1], "O105": [2.89, 10.13, 8.39], "O106": [11.73, 5.66, 3.55], "Ni108": [2.77, 2.93, 2.7]}}]}